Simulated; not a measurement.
{"formula": "KCdSb", "space_group": "P4/nmm", "property": "refractive index and optical absorption", "method": {"name": "r²SCAN with spin–orbit coupling, by independent particles, with the shift that would give HSE06's gap without the coupling, and without excitons, local fields or phonons", "program": "dft"}, "notes": ["Optical spectrum by independent particles, in the DFT code with r²SCAN and spin–orbit coupling, on the structure that r²SCAN+rVV10 relaxed, without excitons, local fields or phonons. Each transition is smeared by 0.1 eV, which limits how well an onset is placed.", "The remaining notes are on the crystal's structure and ground state.", "A real form can lie above another if it is made at high pressure or temperature. DFT can also misrank two forms, as r²SCAN puts rutile above anatase, and hcp Co above bcc."], "caution": "Some of these results are doubtful; see the notes after them.", "structure": {"origin_choice": 2, "cell": {"a": 4.786, "c": 8.218}, "sites": [["K", "2c", 0.25, 0.25, 0.3431], ["Cd", "2a", 0.75, 0.25, 0], ["Sb", "2c", 0.25, 0.25, 0.7877]], "relaxed_in": "r²SCAN+rVV10", "starting_structure": "a calculated one from the Materials Project"}, "values": {"refractive_index_at_589_nm": null, "onset_of_direct_absorption_at_1_per_μm_eV": null}, "ground_state": {"method": "r²SCAN+rVV10", "program": "dft", "energy_above_hull_meV_per_atom": 6, "magnetic_order": "none"}, "notes_on_the_results": {"notes": ["Since the unshifted direct gap with the coupling is so narrow, none of the figures in these notes is given as a value.", "Every transition is moved up by 0.29 eV, which without the coupling would make the least direct gap 0.37 eV, as in HSE06. The coupling narrows r²SCAN's least direct gap by 0.05 eV, to 0.03 eV, which the shift makes 0.32 eV. It narrows r²SCAN's band gap by 0.07 eV, and the same change turns the 0.37 eV in HSE06 into 0.30 eV.", "Averaged over polarisations, absorption reaches 1 per μm (10⁴ cm⁻¹) at 0.32 eV, which is 0.02 eV above the band gap of 0.30 eV, and 10 per μm at 0.32 eV. At 589 nm (2.10 eV) it is 7.4 per μm.", "Some polarisation reaches 1 per μm at 0.32 eV, but from 0.78 to 1.32 eV none does, and only at 1.52 eV do they all. So no spread is given. By axis, it is first reached at 0.32 eV across c and 1.52 eV along c. In between, the strongest absorption falls back to 0.15 per μm, at 1.00 eV.", "Up to 7 eV, the mean ε₂ has peaks of 16 at 2.9 eV and 16 at 3.9 eV.", "With the ions held, the mean permittivity is 39.49 in the static limit, for a long-wave index of 6.28 and a birefringence of 4.436. At 589 nm the mean refractive index is 3.86 (4.00 across c and 3.56 along c), with a birefringence of 0.433. That photon's energy lies above the direct gap, so the index there is the real part of a complex one, and can change fast with the wavelength. The mean index rises by 0.6174 from 656 to 486 nm, for an Abbe number of 4.6, which doesn't count, since the crystal absorbs at or near those wavelengths.", "Sunlight (AM1.5G) offers 69.0 mA/cm² above the band gap of 0.30 eV, of which a film 500 nm thick on a mirror, with no reflection at its front, absorbs 47.4. With only the radiative loss of a perfect absorber with that gap, the film's efficiency would be 3.1%.", "Without the coupling, by the same functional and shift, absorption would reach 1 per μm at 1.40 eV, which is 1.03 eV above its band gap of 0.37 eV; the spread between polarisations would be 0.46 eV; at 589 nm the absorption would be 6.7 per μm and the index 3.99; the film's efficiency would be 3.7%.", "The shift exceeds the unshifted direct gap with the coupling, so the strength of the absorption near the edge is uncertain. With the coupling the unshifted direct gap is under 0.15 eV. In this sum one k-point at so narrow a gap stands for its whole cell of the mesh, or is missed, so the absorption near the edge and the permittivity can be out several times over.", "The remaining notes are on the crystal's structure and ground state.", "The crystal lies 6 meV per atom above another structure of this formula, one built by analogy with a form of NaCdSb, in space group Pnma.", "In r²SCAN+rVV10, a gap as narrow as this crystal's is often half the real one, or less."], "on_the_method": {"known_error": "Our tests don't cover a spectrum that fails its checks."}}, "run_times": {"this_property": ["r²SCAN single point, 2 runs (6 atoms): 9 s (75 k-points) and 17 s (486 k-points) on 4 vCPUs.", "r²SCAN single point with band energies, 4 runs (6 atoms, 256 k-points): from 11 s (bands at 4 k-points) to 20 s (bands at 126 k-points) on 4 vCPUs (AMD EPYC), summing to 58 s.", "HSE06 single point with band energies, 6 runs (6 atoms, 72 k-points): from 16 s (bands at 3 k-points) to 60 s (bands at 4 k-points) on 16 vCPUs (AMD EPYC), summing to 2.5 min.", "r²SCAN+SOC single point with band energies (6 atoms, 150 k-points, with a search for the band edges over many further k-points): 28 s on 16 vCPUs (AMD EPYC).", "r²SCAN+SOC ground state and band symmetries (6 atoms, 144 k-points): 30 s on 16 vCPUs (AMD EPYC).", "r²SCAN+SOC single point with independent-particle optics (6 atoms, 144 k-points, 9,216-point k-mesh for the optics, 68 empty bands): 27 min on 16 vCPUs (AMD EPYC).", "r²SCAN single point with independent-particle optics (6 atoms, 144 k-points, 9,216-point k-mesh for the optics, 34 empty bands): 1.7 min on 16 vCPUs (AMD EPYC).", "r²SCAN single point with independent-particle optics (6 atoms, 384 k-points, 34 empty bands): 2.9 min on 4 vCPUs (AMD EPYC).", "Together these used 8.9 vCPU-hours."]}}